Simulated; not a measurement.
{"formula": "NiPdPuO6", "space_group": "P-31c", "property": "relaxed structure and formation energy", "method": {"name": "r²SCAN+U (U = 2.4 eV on Ni and 1 eV on Pu)", "program": "dft", "known_error": "On 18 oxides and halides of Np and Pu in our tests, each left out of the fit of its elements' energies, it missed measured formation enthalpies by 0.04 eV per atom on average, but, partly against estimated enthalpies, it put some halides 0.05 to 0.27 too low."}, "notes": ["A learned potential took the relaxation's first steps, and DFT finished it. No distortion of lower symmetry was looked for, except any that an order of spins or orbitals brings, so the crystal may be unstable against one.", "The values with spin–orbit coupling rest on a further run, with no atom moved and the spins started along c. All the others leave it out.", "The hull is built from a list of measured and predicted phases of these elements, in the same method. Most of those were relaxed by a learned potential and then loosely by DFT, which in a few left the potential's cell as it was.", "The energies of the metals with a U, and of O₂, F₂ and Cl₂, each have a shift that is fitted to measured formation enthalpies.", "The density takes Pu's mass number as 244.", "Our list of phases has no other structure of this formula, so none was compared.", "The moments on plutonium are the spins alone, without the orbital moment, which opposes the spin and is usually as large or larger. The real moments on plutonium, and their order, may be quite different, or they may vanish.", "Plutonium has no stable isotope, so this crystal is radioactive.", "The formation energy isn't corrected for spin–orbit coupling.", "In our tests on oxides, the gap in r²SCAN with a U missed measured ones by 0.5 eV on average, and was about as often too wide as too narrow.", "With spin–orbit coupling a gap in r²SCAN+U is usually too narrow, so it needn't be nearer the real one than the gap without.", "r²SCAN+U can choose the wrong magnetic order, or give one to a crystal that really has none."], "caution": "Some of these results are doubtful; see the notes after them.", "values": {"formation_energy_eV_per_atom": -1.52, "energy_above_hull_meV_per_atom": 162, "band_gap_eV": 0.93, "gap_is_direct": false, "least_direct_gap_eV": 1.06, "density_g_per_cm3": 8.1, "volume_Å3_per_atom": 11.51, "magnetic_order": "ferromagnetic", "kind_of_order_is_decided_in_this_method": true, "net_moment_μB_per_formula_unit": 4.0, "band_gap_with_spin_orbit_eV": 0.78, "dimensions_of_bonding": 3, "is_polar": false, "nearest_neighbours_Å": {"Pd–O": 2.01, "Pu–O": 2.07, "Ni–O": 2.08}, "neighbours": {"Ni": "6 O at 2.08 Å [NiO₆ octahedron, angles 87 to 93°]", "Pd": "6 O at 2.01 Å [PdO₆ octahedron, angles 87 to 93°]", "Pu": "6 O at 2.07 Å [PuO₆ octahedron, angles 84 to 94°]", "O": "1 Pd at 2.01 Å, 1 Pu at 2.07 Å and 1 Ni at 2.08 Å"}, "shortest_distances_of_other_pairs_Å": {"Pd–Pu": 2.99, "Ni–Pd": 3.73, "Ni–Pu": 3.73}, "lowest_mixture_of_other_formulas": [{"formula": "NiPdO3", "space_group": "R-3", "share_of_atoms": 0.556, "formation_energy_eV_per_atom": -0.86, "structure_is_by_analogy": true}, {"formula": "PuO2", "space_group": "Fm-3m", "share_of_atoms": 0.333, "formation_energy_eV_per_atom": -3.613, "structure_is_from": "the Materials Project"}, {"formula": "O2", "share_of_atoms": 0.111}], "energy_above_that_mixture_meV_per_atom": 162}, "structure": {"cell": {"a": 5.177, "c": 8.922}, "sites": [["Ni", "2b", 0, 0, 0], ["Pd", "2c", "1/3", "2/3", 0.25], ["Pu", "2d", "2/3", "1/3", 0.25], ["O", "12i", -0.0095, 0.332, 0.627]], "relaxed_in": "r²SCAN+U (U = 2.4 eV on Ni and 1 eV on Pu)", "before_relaxation": {"source": "a calculated one from the Alexandria database", "space_group": "P-31c", "cell": {"a": 5.21, "c": 9.129}, "sites": [["Ni", "2b", 0, 0, 0], ["Pd", "2c", "1/3", "2/3", 0.25], ["Pu", "2d", "2/3", "1/3", 0.25], ["O", "12i", 0.0002, 0.3369, 0.6275]]}}, "notes_on_the_results": {"notes": ["Through its 6 O, Ni shares corners with 6 Pd and 6 Pu. Through its 6 O, Pd shares edges with 3 Pu, and corners with 6 Ni. Through its 6 O, Pu shares edges with 3 Pd, and corners with 6 Ni.", "The formation energy is relative to Ni's fitted energy, fcc Pd (ferromagnetic in r²SCAN, unlike the real metal; the moments lower that metal by about 10 meV per Pd atom), Pu's fitted energy and O₂'s fitted energy.", "Occupations of the d and f shells' natural orbitals, out of 1 for each spin, with U = 2.4 eV on Ni and 1 eV on Pu: Ni, majority 1.00, 0.99 × 2, 0.98 × 2 and minority 1.00, 0.99 × 2, 0.14 × 2; Pu, majority 0.99, 0.98, 0.51 × 2, 0.35, 0.20 × 2 and minority 0.26, 0.25 × 2, 0.13 × 2, 0.08, 0.01. These 5f orbitals are found without spin–orbit coupling, which would mix them, so the real states are combinations of them.", "The electrons with a U may settle in several states, and this is the lowest that a search found in this cell.", "The band gap is indirect, from a point near k = (0.37, 0.25, 0.4) to Γ. Both edges of the gap belong to the majority spin. The least direct gap within one spin lies at a point near k = (0.27, 0.27, 0.33). Here k is in the reciprocal axes of the conventional cell."]}, "run_times": {"relaxation_and_ground_state": ["The learned potential PET-OMat, first guess at the structure, which DFT may not use (18 atoms): 6 s on 4 vCPUs (AMD EPYC).", "r²SCAN+U single point, 12 runs (18 atoms): from 14 s (75 k-points, light settings) to 70 s (48 k-points, spin-polarised) on 4 vCPUs (Intel Xeon), summing to 6.8 min.", "r²SCAN+U single point, 12 runs (spin-polarised): from 25 s (36 atoms, 54 k-points, light settings) to 7.8 min (72 atoms, 80 k-points) on 16 vCPUs, summing to 18 min.", "r²SCAN+U search for the lowest filling of the orbitals, 2 runs (18 atoms, 18 k-points, spin-polarised, light settings): 21 s to 3.3 min each on 4 vCPUs (Intel Xeon).", "r²SCAN+U relaxation, 5 runs (spin-polarised): from 38 s (18 atoms, 48 k-points, 4 steps) to 5.9 min (72 atoms, 12 k-points, 5 steps) on 16 vCPUs (Intel Xeon), summing to 11 min.", "r²SCAN+U single point with band energies, 3 runs (18 atoms, spin-polarised): from 13 s (75 k-points, bands at 18 k-points) to 31 s (320 k-points, bands at 28 k-points) on 16 vCPUs, summing to 67 s.", "r²SCAN+U+SOC single point with band energies, 2 runs (18 atoms, 75 k-points): 2.9 min (bands at 18 k-points) and 11 min (with a search for the band edges over many further k-points) on 16 vCPUs (Intel Xeon).", "Together these used 12 vCPU-hours."]}}